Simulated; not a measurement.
{"formula": "Zr6Pb2O", "space_group": "P4/mnc", "property": "surface energy and work function", "of": {"face": "(1 0 1)", "termination": "half a plane of O, with Zr at 1.18 Å beneath it as cut"}, "method": {"name": "r²SCAN on a slab", "program": "dft"}, "notes": ["The cut leaves half of one plane on each side, and a face that ends in a whole plane can have very different values.", "The slab is bare and stoichiometric. A learned potential (PET-OMat) chose its cut and starting positions, from which r²SCAN relaxed it.", "The values leave out spin–orbit coupling."], "caution": "Some of these results are doubtful; see the notes after them.", "structure": {"cell": {"a": 6.163, "c": 9.726}, "sites": [["Zr", "4e", 0, 0, 0.2497], ["Zr", "8h", 0.2261, 0.2869, 0], ["Pb", "4d", 0, 0.5, 0.25], ["O", "2a", 0, 0, 0]], "relaxed_in": "r²SCAN", "starting_structure": "a calculated one from the Alexandria database", "slab": {"atoms": 36, "thickness_A": 10.4, "surface_cell": {"a": 6.16, "b": 11.51, "gamma": 90.0}}}, "values": {"surface_energy_J_per_m2": null, "work_function_eV": null}, "ground_state": {"method": "r²SCAN", "program": "dft", "energy_above_hull_meV_per_atom": 124, "magnetic_order": "none"}, "notes_on_the_results": {"notes": ["More than 3.5 Å below the face, neighbouring atoms move 0.5 Å against each other as the slab relaxes, so it may no longer be a piece of this crystal. So its figures are unreliable, and none is given as a value.", "The cut breaks 16.9 Zr–Pb (3.08 to 3.45 Å), 16.9 Zr–Zr (3.18 to 3.31 Å) and 8.5 Zr–O (2.25 to 2.43 Å) bonds per nm², for the two new faces together."], "on_the_method": {"known_error": "None applies, since it gives no value."}}, "run_times": {"this_property": ["The learned potential PET-OMat, first guess at the structure, which DFT may not use (18 atoms): 12 s on 4 vCPUs (Intel Xeon).", "The learned potential PET-OMat, screening and relaxations of candidate slabs, 3 runs (at most 112 atoms): from 36 s (1 face) to 5.3 min (12 faces) on 16 vCPUs (AMD EPYC), summing to 7.1 min.", "r²SCAN relaxation in a fixed cell, 3 runs (36 atoms, 24 k-points, cell with vacuum): from 65 s (6 steps) to 5.5 min (16 steps) on 16 vCPUs, summing to 8.3 min.", "r²SCAN relaxation in a fixed cell (36 atoms, 36 k-points, cell with vacuum, 5 steps): 3.4 min on 4 vCPUs (Intel Xeon Platinum 8259CL).", "r²SCAN single point (36 atoms, 45 k-points, cell with vacuum): 75 s on 16 vCPUs (AMD EPYC).", "r²SCAN single point, 4 runs: from 37 s (18 atoms, 567 k-points) to 8.0 min (18 atoms, 585 k-points) on 4 vCPUs, summing to 16 min.", "r²SCAN single point, 2 runs (36 atoms, cell with vacuum): 4 s (45 k-points) and 5 s (54 k-points) on one H100 GPU.", "Together these used 5.8 vCPU-hours and 9 s of an H100.", "These runs were for 4 cuts of its faces together."]}}